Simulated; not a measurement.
{"material": "amorphous SiO₂/largely crystalline HfO₂ with an oxide layer of 50% Ti and 50% U", "family": "dipole layers between amorphous silica and largely crystalline hafnia", "design": {"dopant": "U", "codopant": "Ti", "share": 50}, "added_cations_1e14_per_cm2": {"Ti": 3.63, "U": 3.63}, "method": "Learned potentials made this structure. NEP89 quenched the two films, and PET-MAD relaxed them, and then, with every mass set to 25 u, melted the middle of the stack at 5000 K, held it at 3200 K for 4.5 ps, cooled it to 1400 K in 9 ps and then to 100 K, and relaxed it. r²SCAN at 500 eV (PAW, Γ point, dipole correction) then relaxed it for up to 12 steps, towards 0.12 eV/Å. Atoms tagged 0 stayed where the potentials put them, and those tagged 2 moved as one body. The undoped stacks' and crystalline oxides' values were calculated beforehand in the DFT code, with the same PAW files. A threshold shift is the vacuum step of a blank, which is the same stack with a layer of HfO₂, less this stack's.", "check_against_measurements": "This method missed its check: for six elements, differences between mean shifts were 0.32 V off, where 0.25 was allowed and predicting no change gives 0.44. That supports a large change's direction, and not its size. The other quantities are unchecked. Measured with Ti alone, in other stacks: about +0.25 V for 1 nm of its oxide (Maeng et al., Applied Physics Letters 96, 082905, 2010). No measured shift was compared for U.", "limits": "There is no silicon channel, gate metal or fixed charge, and the layer was put at the interface by hand. The potentials have no explicit long-range electrostatics. PET-MAD's energies favour large dipoles more than r²SCAN's do, so it probably exaggerates differences between layers. The slab's free faces can set its gap. The melt's height is fixed by an assumed volume for each oxide, which the added thickness mostly repeats.", "note": "This is one small glass. Its step scatters from glass to glass by 0.6 to 1.2 V, depending on the layer, so only the mean of many is a prediction. A state's shares are as the DFT code divides it among the atoms, and another division would give other shares.", "zero_of_the_shifts": "The blank only adds HfO₂ to HfO₂, which should shift nothing, yet its vacuum step lies 0.26 ± 0.05 V from that of the stack with no layer, for an unknown cause. So the zero of these shifts is unsure by about that much, and those from the blank were mostly more negative than the measured ones. This layer's mean shift is negative from the blank and positive from the stack with no layer, so the calculation doesn't show which way it moves a threshold.", "threshold_shift_of_all_cells_V": {"mean": -0.193, "standard_error": 0.068, "cells": 116, "mean_from_the_stack_with_no_layer": 0.072}, "r2SCAN": {"vacuum_step_hafnia_less_silica_eV": -1.923, "slab_gap_eV": 1.124, "highest_filled_state_shares": {"O": 0.93, "Si": 0.03, "Hf": 0.0, "U": 0.02, "Ti": 0.02}, "lowest_empty_state_shares": {"O": 0.08, "Si": 0.0, "Hf": 0.0, "U": 0.92, "Ti": 0.0}, "threshold_shift_V": 0.297, "largest_force_left_eV_per_angstrom": 0.081, "dopants": {"Ti": {"effective_coordination_number": 4.13, "oxygen_bond_angstrom": 1.846, "share_of_its_oxygens_on_Si": 0.59, "share_of_its_oxygens_on_Hf": 0.41}, "U": {"effective_coordination_number": 4.56, "oxygen_bond_angstrom": 2.004, "share_of_its_oxygens_on_Si": 0.37, "share_of_its_oxygens_on_Hf": 0.47}}, "Si_O_Si_bridges": 37, "oxygens_on_one_Si": 22, "O_O_bonds": 0}, "structure_from_the_learned_potentials": {"cell_angstrom": [10.5, 10.5, 30.0], "elements": "O Si O O O O O O O O O O O Si Si Si O O Si Si O O O O Si Si O Si Si O Si O Si O O O O Si O Si Si O O O Si O O O O O Si O O O O O O O Si O Si O Si O O Si Si Si Si O O O O Hf O O O Hf O O O Hf O O Hf O O Hf Hf O O Hf O O O O Hf O O O O Hf Hf O Hf O Hf Hf O Hf O O O Hf O O Hf O O Hf O O O Hf Hf O Hf O O O O Hf Hf O O Hf O O O O O Hf O O O U O O U O O U O O O O Ti O O O Ti O O Ti O O O U O O Ti O", "tags": "1001100011101111001100100000111001101100011111010110100111100001110011001211212221112211222111111221212222212112122211212211211122122112211122211111111111111111111111111111", "positions_angstrom": [[4.77, 9.851, 10.631], [8.002, 7.991, 6.168], [7.133, 3.147, 7.539], [8.047, 6.369, 9.399], [1.118, 6.261, 10.589], [8.863, 3.274, 5.631], [6.727, 7.056, 5.781], [1.797, 2.548, 8.618], [9.008, 8.284, 12.916], [3.082, 0.449, 15.028], [7.44, 5.455, 14.444], [3.029, 1.208, 6.704], [1.937, 9.533, 19.784], [5.214, 9.637, 12.153], [0.545, 4.943, 11.361], [0.13, 1.135, 16.837], [7.755, 9.486, 5.506], [6.931, 1.698, 5.282], [3.273, 1.145, 13.515], [4.412, 7.234, 13.904], [6.109, 5.636, 7.914], [7.339, 0.576, 7.642], [0.119, 3.877, 10.189], [2.779, 5.827, 8.52], [5.842, 5.8, 6.327], [6.678, 1.872, 8.409], [9.803, 2.257, 8.087], [6.895, 0.259, 6.084], [4.405, 8.747, 9.52], [3.353, 2.732, 13.712], [4.078, 3.481, 19.919], [10.271, 7.116, 8.299], [10.006, 3.238, 6.768], [1.98, 0.75, 12.563], [5.184, 3.109, 18.804], [5.298, 10.439, 6.086], [4.775, 3.185, 11.578], [6.214, 3.478, 10.944], [10.113, 4.796, 7.214], [2.876, 5.554, 6.92], [8.895, 7.682, 8.957], [6.84, 2.293, 9.973], [7.312, 3.779, 12.129], [3.038, 7.974, 9.889], [7.941, 8.318, 11.691], [0.122, 2.669, 12.807], [8.03, 8.326, 7.753], [3.598, 5.57, 11.019], [1.516, 6.285, 6.335], [1.744, 4.468, 12.348], [0.485, 1.247, 12.133], [4.183, 9.732, 8.252], [4.643, 0.399, 12.981], [0.881, 2.665, 6.119], [4.234, 6.1, 6.196], [8.785, 8.599, 10.308], [0.278, 4.987, 15.107], [0.686, 2.019, 15.596], [2.648, 6.4, 10.03], [3.01, 3.944, 6.726], [10.464, 6.344, 6.875], [6.355, 4.455, 5.512], [4.367, 0.51, 7.289], [9.722, 5.323, 12.254], [0.318, 1.317, 10.506], [6.434, 6.194, 9.358], [2.219, 2.569, 7.038], [7.271, 3.165, 5.926], [0.353, 2.495, 9.38], [5.61, 7.615, 9.498], [9.401, 7.14, 5.869], [5.075, 1.674, 8.192], [2.586, 4.042, 19.543], [9.29, 10.178, 24.29], [4.298, 10.227, 20.303], [0.627, 9.242, 14.62], [5.789, 8.715, 22.897], [7.211, 0.428, 16.936], [2.289, 0.938, 22.71], [2.29, 3.463, 22.898], [7.54, 0.972, 24.666], [7.254, 3.863, 15.866], [5.883, 5.619, 16.68], [7.346, 10.204, 14.887], [7.538, 7.596, 23.186], [4.038, 6.222, 24.658], [4.394, 4.878, 20.727], [2.428, 0.852, 20.432], [2.29, 10.18, 24.291], [4.041, 9.03, 24.718], [9.288, 0.932, 22.707], [7.812, 8.804, 19.422], [9.238, 7.016, 18.914], [5.73, 7.778, 19.203], [0.805, 7.769, 17.067], [7.674, 7.197, 21.039], [9.27, 5.793, 20.531], [4.04, 0.972, 24.661], [2.29, 8.713, 22.899], [5.556, 2.915, 15.598], [5.79, 6.189, 22.705], [2.31, 5.825, 20.644], [4.039, 2.347, 23.191], [9.289, 3.458, 22.902], [5.79, 4.931, 24.287], [7.536, 3.782, 24.716], [4.038, 7.598, 23.188], [0.61, 3.328, 19.318], [7.538, 9.03, 24.713], [5.819, 6.358, 20.623], [5.149, 0.715, 16.942], [0.541, 3.779, 24.716], [10.325, 1.96, 18.136], [5.79, 10.181, 24.29], [9.291, 8.709, 22.898], [0.537, 6.22, 24.666], [0.496, 8.261, 19.108], [3.966, 7.366, 21.087], [9.293, 6.182, 22.706], [3.794, 8.524, 19.316], [2.284, 6.186, 22.708], [4.04, 3.781, 24.716], [9.831, 0.305, 12.807], [10.296, 5.998, 16.708], [0.539, 7.593, 23.192], [8.389, 5.333, 16.888], [6.068, 0.623, 20.656], [4.349, 5.66, 13.587], [0.54, 9.029, 24.718], [7.539, 6.223, 24.658], [7.282, 8.892, 17.342], [2.289, 4.93, 24.29], [7.538, 2.345, 23.192], [7.26, 9.709, 21.109], [4.039, 2.243, 21.018], [0.54, 2.344, 23.19], [5.789, 3.464, 22.896], [8.714, 3.007, 14.87], [9.589, 9.59, 19.233], [7.024, 5.041, 19.749], [5.792, 0.938, 22.709], [9.29, 4.93, 24.29], [0.537, 0.97, 24.662], [2.396, 7.039, 19.093], [7.51, 2.558, 17.512], [3.974, 2.218, 16.759], [3.588, 8.883, 17.314], [6.088, 4.921, 10.244], [2.213, 9.103, 15.91], [2.979, 3.678, 16.62], [9.117, 3.842, 19.687], [9.155, 9.678, 14.397], [8.827, 7.703, 15.601], [5.651, 7.689, 14.876], [0.554, 4.827, 20.853], [6.992, 0.279, 18.895], [7.393, 3.301, 19.291], [0.88, 2.044, 20.914], [6.855, 9.472, 12.083], [9.25, 0.383, 16.348], [3.584, 4.36, 12.466], [4.551, 8.234, 12.642], [2.756, 1.684, 18.654], [10.458, 3.3, 14.503], [1.225, 10.453, 17.099], [3.034, 7.687, 14.696], [7.242, 6.849, 11.843], [7.078, 6.974, 16.183], [7.159, 2.361, 20.848], [0.556, 4.916, 18.054], [7.957, 5.367, 12.666], [0.463, 7.295, 20.943]]}, "structure_after_r2SCAN": {"cell_angstrom": [10.5, 10.5, 30.0], "elements": "O Si O O O O O O O O O O O Si Si Si O O Si Si O O O O Si Si O Si Si O Si O Si O O O O Si O Si Si O O O Si O O O O O Si O O O O O O O Si O Si O Si O O Si Si Si Si O O O O Hf O O O Hf O O O Hf O O Hf O O Hf Hf O O Hf O O O O Hf O O O O Hf Hf O Hf O Hf Hf O Hf O O O Hf O O Hf O O Hf O O O Hf Hf O Hf O O O O Hf Hf O O Hf O O O O O Hf O O O U O O U O O U O O O O Ti O O O Ti O O Ti O O O U O O Ti O", "tags": "1001100011101111001100100000111001101100011111010110100111100001110011001211212221112211222111111221212222212112122211212211211122122112211122211111111111111111111111111111", "positions_angstrom": [[4.848, 9.843, 10.63], [8.002, 7.991, 6.168], [7.133, 3.147, 7.539], [8.054, 6.376, 9.41], [1.184, 6.224, 10.613], [8.863, 3.274, 5.631], [6.727, 7.056, 5.781], [1.797, 2.548, 8.618], [9.171, 8.29, 12.931], [3.431, 0.409, 14.969], [7.799, 5.408, 14.474], [3.029, 1.208, 6.704], [2.609, 9.537, 19.787], [5.396, 9.676, 12.121], [0.662, 4.888, 11.384], [0.619, 1.13, 16.833], [7.755, 9.486, 5.506], [6.931, 1.698, 5.282], [3.547, 1.193, 13.475], [4.826, 7.202, 13.889], [6.109, 5.636, 7.914], [7.339, 0.576, 7.642], [0.18, 3.828, 10.233], [2.779, 5.827, 8.52], [5.842, 5.8, 6.327], [6.678, 1.872, 8.409], [9.803, 2.257, 8.087], [6.895, 0.259, 6.084], [4.433, 8.756, 9.52], [3.564, 2.766, 13.772], [4.753, 3.522, 19.871], [10.271, 7.116, 8.299], [10.006, 3.238, 6.768], [2.288, 0.782, 12.485], [5.729, 3.071, 18.681], [5.298, 10.439, 6.086], [4.839, 3.182, 11.539], [6.304, 3.472, 10.942], [10.113, 4.796, 7.214], [2.876, 5.554, 6.92], [8.895, 7.682, 8.957], [6.888, 2.282, 9.968], [7.397, 3.736, 12.14], [3.066, 7.988, 9.914], [8.08, 8.32, 11.717], [0.349, 2.577, 12.788], [8.03, 8.326, 7.753], [3.677, 5.595, 11.0], [1.516, 6.285, 6.335], [1.874, 4.447, 12.393], [0.758, 1.196, 12.081], [4.183, 9.732, 8.252], [4.928, 0.493, 12.926], [0.881, 2.665, 6.119], [4.234, 6.1, 6.196], [8.882, 8.584, 10.314], [0.658, 4.982, 15.104], [1.168, 2.03, 15.597], [2.689, 6.41, 10.021], [3.01, 3.944, 6.726], [10.464, 6.344, 6.875], [6.355, 4.455, 5.512], [4.367, 0.51, 7.289], [9.849, 5.266, 12.284], [0.45, 1.26, 10.478], [6.447, 6.193, 9.351], [2.219, 2.569, 7.038], [7.271, 3.165, 5.926], [0.371, 2.465, 9.374], [5.623, 7.606, 9.509], [9.401, 7.14, 5.869], [5.075, 1.674, 8.192], [3.282, 4.106, 19.474], [10.008, 10.203, 24.244], [4.979, 10.276, 20.181], [1.089, 9.153, 14.571], [6.508, 8.74, 22.85], [7.696, 0.478, 16.892], [3.008, 0.963, 22.664], [3.009, 3.488, 22.852], [8.259, 0.997, 24.619], [7.793, 3.837, 15.852], [6.276, 5.726, 16.718], [7.834, 10.154, 14.852], [8.258, 7.621, 23.14], [4.757, 6.248, 24.611], [5.088, 4.893, 20.708], [3.09, 0.857, 20.438], [3.009, 10.205, 24.245], [4.76, 9.055, 24.671], [10.006, 0.957, 22.66], [8.466, 8.819, 19.36], [9.945, 6.986, 18.829], [6.401, 7.741, 19.1], [1.404, 7.731, 17.017], [8.377, 7.199, 20.964], [10.034, 5.823, 20.507], [4.759, 0.997, 24.615], [3.009, 8.738, 22.853], [6.065, 2.919, 15.623], [6.509, 6.214, 22.658], [3.021, 5.852, 20.598], [4.758, 2.372, 23.144], [10.008, 3.483, 22.855], [6.509, 4.957, 24.24], [8.255, 3.807, 24.67], [4.757, 7.624, 23.142], [1.355, 3.281, 19.248], [8.257, 9.055, 24.667], [6.527, 6.358, 20.566], [5.627, 0.708, 16.943], [1.26, 3.804, 24.67], [10.845, 1.958, 18.14], [6.509, 10.206, 24.244], [10.01, 8.734, 22.852], [1.256, 6.245, 24.62], [1.176, 8.291, 19.061], [4.682, 7.402, 21.028], [10.012, 6.207, 22.659], [4.475, 8.538, 19.258], [3.003, 6.212, 22.661], [4.759, 3.807, 24.67], [10.22, 0.157, 12.802], [10.776, 5.985, 16.74], [1.258, 7.618, 23.145], [8.814, 5.332, 16.919], [6.75, 0.644, 20.616], [4.709, 5.652, 13.478], [1.259, 9.054, 24.671], [8.258, 6.248, 24.611], [7.849, 8.919, 17.268], [3.008, 4.956, 24.243], [8.257, 2.37, 23.145], [7.926, 9.711, 21.042], [4.71, 2.27, 20.956], [1.259, 2.369, 23.144], [6.508, 3.489, 22.849], [9.191, 2.938, 14.874], [10.24, 9.585, 19.195], [7.638, 4.993, 19.669], [6.511, 0.963, 22.663], [10.009, 4.955, 24.244], [1.256, 0.995, 24.615], [3.07, 7.065, 19.044], [8.101, 2.534, 17.479], [4.472, 2.229, 16.76], [4.123, 8.934, 17.273], [6.167, 4.93, 10.279], [2.709, 9.076, 15.884], [3.523, 3.709, 16.633], [9.835, 3.877, 19.703], [9.623, 9.577, 14.431], [9.324, 7.604, 15.59], [6.148, 7.621, 14.76], [1.292, 4.831, 20.786], [7.618, 0.271, 18.835], [8.174, 3.308, 19.255], [1.554, 2.067, 20.907], [7.016, 9.499, 12.033], [9.744, 0.374, 16.323], [3.752, 4.403, 12.431], [4.744, 8.305, 12.712], [3.148, 1.762, 18.642], [10.928, 3.292, 14.467], [1.693, 10.404, 17.091], [3.522, 7.548, 14.85], [7.385, 6.857, 11.914], [7.515, 6.986, 16.205], [7.86, 2.362, 20.79], [1.131, 4.859, 17.98], [8.088, 5.323, 12.654], [1.148, 7.307, 20.887]]}, "run_times": ["melt and quench of 2 cells with the learned potential PET-MAD, 64 runs (172 atoms): 2,239 to 7,518 s each on 4 vCPUs (AMD EPYC, Intel Xeon).", "r²SCAN relaxation, 127 runs (172 atoms): 419 to 7,161 s each on 16 vCPUs (AMD EPYC, Intel Xeon).", "HSE06 single point, 3 runs (172 atoms): 728 to 854 s each on 16 vCPUs (AMD EPYC)."]}